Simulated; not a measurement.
{"formula": "Zr6Pt7Ga16", "space_group": "Fm-3m", "property": "core-level shift in X-ray photoemission", "of": {"line": "Ga 2p", "reference": "gallium, in space group 64"}, "method": {"name": "r²SCAN without spin–orbit coupling, with a core electron lifted to the Fermi level on one atom in a supercell of 29 atoms, and the valence electrons relaxed (ΔSCF). Our own script subtracts the reference crystal's result", "program": "VASP 6.6.1", "known_error": "In our tests on 43 lines of metals it missed the measured shifts by 0.3 eV on average, and Pd's and Pt's in intermetallics were about 0.6 too high."}, "notes": ["The sites of Ga are numbered as the structure lists them, and a value without a site is the mean over its atoms.", "A positive shift is a higher binding energy than the reference's. The initial-state part is from the level's depth in the ground state, and the screening part is positive where the hole is screened less well than in the reference. Satellites, vibrations and surfaces are left out.", "The level's depth is from the crystal's own cell, and the screening part from two runs of the supercell with the same settings, with the hole and without. There the hole's atom is a species of its own, and the others may have softer PAW files.", "The reference was calculated at its measured structure."], "structure": {"cell": {"a": 12.437}, "sites": [["Zr", "24e", 0.3013, 0, 0], ["Pt", "4a", 0, 0, 0], ["Pt", "24d", 0, 0.25, 0.25], ["Ga", "32f", 0.1227, 0.1227, 0.1227], ["Ga", "32f", 0.3459, 0.3459, 0.3459]], "relaxed_in": "r²SCAN", "starting_structure": "a calculated one from the Materials Project"}, "values": {"binding_energy_from_the_fermi_level_eV": 1116.74, "binding_energy_shift_eV": 0.34, "initial_state_part_eV": 0.26, "screening_part_eV": 0.08, "binding_energy_from_the_fermi_level_by_site_eV": {"Ga1": 1116.93, "Ga2": 1116.55}, "binding_energy_shift_by_site_eV": {"Ga1": 0.53, "Ga2": 0.15}, "initial_state_part_by_site_eV": {"Ga1": 0.41, "Ga2": 0.11}, "screening_part_by_site_eV": {"Ga1": 0.12, "Ga2": 0.04}, "counted_from": "the Fermi level", "reference_counted_from": "the Fermi level"}, "ground_state": {"method": "r²SCAN", "program": "our DFT code", "energy_above_hull_meV_per_atom": 62, "magnetic_order": "none"}, "run_times": {"this_property": ["VASP, r²SCAN ground state with its core levels, 2 runs: 2.0 min (4 atoms, 2,700 k-points) and 12 min (29 atoms, 6×6×6 k-mesh) on 16 vCPUs (AMD EPYC).", "VASP, r²SCAN ΔSCF core-level binding energy from a ground state and a core-hole run, 3 runs: from 2.7 min (32 atoms, 36 k-points) to 7.4 min (29 atoms, 4×4×4 k-mesh) on 16 vCPUs (AMD EPYC), summing to 14 min.", "Together these used 7.5 vCPU-hours.", "Its runs, timed or not, include those on its reference."]}}